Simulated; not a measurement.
{"formula": "Mg6PtZn5", "space_group": "P2/m", "property": "plasma frequency and Fermi velocity", "method": {"name": "r²SCAN", "program": "The DFT code and BoltzTraP2 26.3.1", "known_error": "In our tests on 28 metals, its plasma frequencies missed the measured ones by 13% in the median and were mostly too high, most of all in the magnets Fe and FeSn, at 1.7 and 2.6 times the measured."}, "notes": ["BoltzTraP2 interpolated the bands from 5863 irreducible k-points. The sums over the Fermi surface are at 300 K, without spin–orbit coupling. The plasma frequency is Drude's, unscreened. All electrons are taken to have one mean free path λ, which isn't calculated. Correlations that make electrons heavier are left out."], "structure": {"cell": {"a": 4.667, "b": 6.301, "c": 7.233, "beta": 107.69}, "sites": [["Mg", "2i", 0, 0.2427, 0], ["Mg", "4o", 0.2904, 0.2453, 0.674], ["Pt", "1d", 0.5, 0, 0], ["Zn", "1e", 0.5, 0.5, 0], ["Zn", "2m", 0.2309, 0, 0.3348], ["Zn", "2n", 0.2247, 0.5, 0.3413]], "relaxed_in": "r²SCAN", "starting_structure": "a calculated one from the Alexandria database"}, "values": {"plasma_frequency_eV": 6.51, "rms_fermi_velocity_1e5_m_per_s": 10.2, "resistivity_times_mean_free_path_1e-16_ohm_m2": 12.4, "lowest_plasma_frequency_eV": 5.63, "highest_plasma_frequency_eV": 7.08, "resistivity_times_mean_free_path_along_best_axis_1e-16_ohm_m2": 10.9, "resistivity_times_mean_free_path_along_worst_axis_1e-16_ohm_m2": 15.8}, "ground_state": {"method": "r²SCAN", "program": "dft", "energy_above_hull_meV_per_atom": 71, "magnetic_order": "none"}, "notes_on_the_results": {"notes": ["The plasma frequency is 7.08 eV along b, 6.72 at 5° from the normal to the bc plane and 5.63 at 5° from c, with a root mean square of 6.51. On their own k-mesh, these sums have 0.26 states per eV and atom at the Fermi level.", "The resistivity times λ is 10.9 × 10⁻¹⁶ Ω m² along b, 11.6 at 3° from the normal to the bc plane and 15.8 at 3° from c, with a harmonic mean of 12.4."]}, "run_times": {"this_property": ["r²SCAN single point with band energies, 12 runs (12 atoms, 216 k-points): from 11 s (bands at 108 k-points) to 60 s (bands at 1,954 k-points) on 16 vCPUs (AMD EPYC), summing to 5.2 min.", "BoltzTraP2, band interpolation and Boltzmann transport, 4 runs (12 atoms): from 12 s (7 bands, 284 irreducible k-points) to 27 s (8 bands, 2,116 irreducible k-points) on 4 vCPUs (AMD EPYC), summing to 67 s.", "BoltzTraP2, band interpolation and Boltzmann transport (12 atoms, 8 bands, 5,863 irreducible k-points): 81 s on 32 vCPUs (AMD EPYC).", "Together these used 2.2 vCPU-hours."]}}